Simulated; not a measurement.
{"formula": "Y3MgSc3Se8", "space_group": "R-3m", "property": "relaxed structure and formation energy", "method": {"name": "r²SCAN", "program": "dft", "known_error": "On compounds other than oxides and halides in our tests, it missed measured formation enthalpies by 0.06 eV per atom and volumes by 1.6% on average. Its competing phases and elements may have used any of our builds. Put on one zero, their energies agreed within 0.13 meV per atom in nine of ten, but about one magnetic run in fifty ended in another state."}, "notes": ["A learned potential took the relaxation's first steps, and DFT finished it. No distortion of lower symmetry was looked for, except any that an order of spins or orbitals brings, so the crystal may be unstable against one.", "The hull is built from a list of measured and predicted phases of these elements, in the same method. Most of those were relaxed by a learned potential and then loosely by DFT, which in a few left the potential's cell as it was.", "In our tests the cohesive energies of 22 transition metals missed by 0.4 eV per atom on average, and a compound carries its elements' errors in proportion.", "The states at the Fermi level are averaged over about 0.1 eV.", "A label such as Se1 counts that element's sites, in the structure's order.", "Our list of phases has no other structure of this formula, so none was compared."], "structure": {"cell": {"a": 7.879, "c": 19.471}, "sites": [["Y", "9d", 0.5, 0, 0.5], ["Mg", "3a", 0, 0, 0], ["Sc", "9e", 0.5, 0, 0], ["Se", "6c", 0, 0, 0.255], ["Se", "18h", 0.166, 0.834, 0.5879]], "relaxed_in": "r²SCAN", "before_relaxation": {"source": "a calculated one from the Alexandria database", "space_group": "R-3m", "cell": {"a": 7.906, "c": 19.548}, "sites": [["Y", "9d", 0.5, 0, 0.5], ["Mg", "3a", 0, 0, 0], ["Sc", "9e", 0.5, 0, 0], ["Se", "6c", 0, 0, 0.2552], ["Se", "18h", 0.1655, 0.8345, 0.5878]]}}, "values": {"formation_energy_eV_per_atom": -1.93, "energy_above_hull_meV_per_atom": 24, "cohesive_energy_eV_per_atom": 5.02, "band_gap_eV": 0.0, "states_at_fermi_level_per_eV_per_atom": 0.29, "unenhanced_sommerfeld_coefficient_mJ_per_K2_per_mol_of_atoms": 0.68, "density_g_per_cm3": 5.03, "volume_Å3_per_atom": 23.26, "magnetic_order": "none", "dimensions_of_bonding": 3, "is_polar": false, "nearest_neighbours_Å": {"Sc–Se": 2.74, "Mg–Se": 2.75, "Y–Se": 2.85}, "neighbours": {"Y": "6 Se at 2.85 Å [YSe₆ octahedron]", "Mg": "6 Se at 2.75 Å [MgSe₆ octahedron]", "Sc": "6 Se at 2.74 Å [ScSe₆ octahedron]", "Se1": "3 Sc at 2.74 Å and 3 Y at 2.85 Å", "Se2": "2 Sc at 2.74 Å, 1 Mg at 2.75 Å and 2 Y at 2.85 Å"}, "shortest_distances_of_other_pairs_Å": {"Y–Y": 3.94, "Mg–Sc": 3.94, "Sc–Sc": 3.94, "Y–Mg": 3.96, "Y–Sc": 3.96}, "lowest_mixture_of_other_formulas": [{"formula": "Sc5Se6", "space_group": "C2/m", "share_of_atoms": 0.44, "formation_energy_eV_per_atom": -1.941, "structure_is_from": "Alexandria"}, {"formula": "Y5Se6", "space_group": "C2/m", "share_of_atoms": 0.44, "formation_energy_eV_per_atom": -2.145, "structure_is_from": "Alexandria"}, {"formula": "MgSe", "space_group": "P6_3mc", "share_of_atoms": 0.107, "formation_energy_eV_per_atom": -1.473, "structure_is_from": "the Materials Project"}, {"formula": "Mg", "share_of_atoms": 0.013}], "energy_above_that_mixture_meV_per_atom": 24}, "notes_on_the_results": {"notes": ["Through its 6 Se, Y shares edges with 4 Y, 2 Mg and 4 Sc, and corners with 6 Sc. Through its 6 Se, Mg shares edges with 6 Y and 6 Sc. Through its 6 Se, Sc shares edges with 4 Y, 2 Mg and 4 Sc, and corners with 6 Y.", "The formation energy is relative to hcp Y (ferromagnetic in r²SCAN, unlike the real metal; the moments lower that metal by about 40 meV per Y atom), hcp Mg, hcp Sc (ferromagnetic in r²SCAN, unlike the real metal; the moments lower that metal by about 40 meV per Sc atom) and trigonal Se.", "The MgSe in the mixture lies 11 meV per atom below a measured form, which is in space group Fm-3m (COD 9008673).", "No lower state came from starting with parallel or opposed spins. The first, coarse run had moments, which died in the relaxation."]}, "run_times": {"relaxation_and_ground_state": ["The learned potential PET-MAD, first guess at the structure, which DFT may not use (15 atoms): 12 s on 4 vCPUs (AMD EPYC).", "r²SCAN single point, 6 runs (15 atoms): from 10 s (98 k-points, light settings) to 21 s (98 k-points, spin-polarised, light settings) on 4 vCPUs (AMD EPYC), summing to 92 s.", "r²SCAN single point, 6 runs: from 10 s (15 atoms, 320 k-points) to 53 s (30 atoms, 64 k-points, spin-polarised, light settings) on 16 vCPUs, summing to 2.4 min.", "r²SCAN relaxation, 2 runs (15 atoms, 5×5×5 k-mesh, spin-polarised, 4 steps): 16 to 18 s each on 16 vCPUs (AMD EPYC).", "r²SCAN single point with band energies (15 atoms, 5×5×5 k-mesh, bands at 90 k-points): 17 s on 16 vCPUs (AMD EPYC).", "Together these used 59 vCPU-minutes."]}}